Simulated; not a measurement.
{"formula": "Sc5Co2In4", "space_group": "Pbam", "property": "electric field gradients and quadrupole couplings", "method": {"name": "r²SCAN", "program": "dft", "known_error": "In our tests on 74 crystals, none a known magnet or with a U, 83 quadrupole couplings lay typically 10% from the measured ones, but small ones can be far off, and in four salts with nearly degenerate d orbitals Fe's Mössbauer splittings were mostly 1.6 to 3 times too large."}, "notes": ["The gradients are for atoms at rest. Vzz is the tensor's principal value of largest size. A coupling is the size of eQVzz/h, for the isotope's tabulated quadrupole moment Q (Stone, IAEA, INDC(NDS)-0833, 2021). A site's number counts its element's sites in the structure's order.", "Spin–orbit coupling is left out, which can move the gradients at and beside In. In our tests it moved some heavy elements' by next to nothing, and Bi's in Bi₂Se₃ by over half.", "The gradients are those of the magnetic state, whose order, uneven filling of the orbitals or slight distortion can give a site a gradient or an asymmetry that the structure's symmetry forbids. Where it makes a site's atoms differ, the largest is given. An NQR line leaves out the hyperfine field of that order, which would split it.", "The remaining notes are on the crystal's structure and ground state.", "r²SCAN puts the magnetic metals Cr, Fe and Co too low in energy beside many of their compounds, so one that has been made can seem unstable, most of all where that element is among its competing phases.", "r²SCAN can give a metal moments that are too large, or that the real one lacks, and can choose the wrong order."], "caution": "Some of these results are doubtful; see the notes after them.", "values": {"sites": {"Sc1": {"Vzz_1e21_V_per_m2": -1.17, "asymmetry": 0.03, "isotope": "45Sc", "quadrupole_coupling_size_MHz": 6.21, "highest_NQR_line_MHz": 1.33}, "Sc2": {"Vzz_1e21_V_per_m2": 1.46, "asymmetry": 0.31, "isotope": "45Sc", "quadrupole_coupling_size_MHz": 7.76, "highest_NQR_line_MHz": 1.65}, "Sc3": {"Vzz_1e21_V_per_m2": 3.97, "asymmetry": 0.09, "isotope": "45Sc", "quadrupole_coupling_size_MHz": 21.1, "highest_NQR_line_MHz": 4.52}, "Co": {"Vzz_1e21_V_per_m2": 7.02, "asymmetry": 0.42, "isotope": "59Co", "quadrupole_coupling_size_MHz": 71.3, "highest_NQR_line_MHz": 15.0}, "In1": {"Vzz_1e21_V_per_m2": -10.4, "asymmetry": 0.71, "Vzz_axis": "towards a neighbouring Co", "isotope": "115In", "quadrupole_coupling_size_MHz": 194, "highest_NQR_line_MHz": 31.0}, "In2": {"Vzz_1e21_V_per_m2": -12.7, "asymmetry": 0.21, "Vzz_axis": "towards a neighbouring Co", "isotope": "115In", "quadrupole_coupling_size_MHz": 238, "highest_NQR_line_MHz": 39.5}}}, "structure": {"cell": {"a": 7.586, "b": 17.343, "c": 3.301}, "sites": [["Sc", "2a", 0, 0, 0], ["Sc", "4g", 0.1254, 0.4119, 0], ["Sc", "4g", 0.244, 0.7216, 0], ["Co", "4h", 0.0371, 0.306, 0.5], ["In", "4h", 0.0677, 0.8475, 0.5], ["In", "4h", 0.2007, 0.5691, 0.5]], "relaxed_in": "r²SCAN", "starting_structure": "a calculated one from the Materials Project"}, "ground_state": {"method": "r²SCAN", "program": "dft", "energy_above_hull_meV_per_atom": 2, "magnetic_order": "antiferromagnetic"}, "notes_on_the_results": {"notes": ["By Löwdin's projections, In1's p orbital along the axis of Vzz holds 1.00 electrons, and the two across it 0.82 each on average; In2's p orbital along the axis of Vzz holds 1.01 electrons, and the two across it 0.81 each on average. These counts move charge from anions to cations, so they compare only between sites with like neighbours, and to about 0.03 electron. In our tests an imbalance of under 0.2 electron followed the gradient poorly.", "At Sc1, Sc2, Sc3 and Co, a coarser mesh of k-points may change the gradient by up to a quarter, or by 0.04 × 10²¹ V/m² where it is small."]}, "run_times": {"this_property": ["r²SCAN single point with electric field gradients, 2 runs (22 atoms, spin-polarised): 2.8 min (220 k-points) and 5.7 min (450 k-points) on 16 vCPUs (AMD EPYC).", "r²SCAN single point (22 atoms, 220 k-points, spin-polarised): 3.1 min on 16 vCPUs (AMD EPYC).", "Together these used 3.1 vCPU-hours."]}}